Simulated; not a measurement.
{"series": "Ni through openings in monolayer InSe", "what_changes": "the opening", "about": "These values are gathered from the members' own records, and the series may have further members that aren't given here. A pair of members is compared in the methods that have both. The methods disagree on it if two put it in opposite orders, each by more than any stated margin, and it's otherwise too close to tell if one is within that margin. Signs are counted likewise. A percentage is null where the mean size is within the margin. Agreement between methods doesn't show that they're right.", "quantities": [{"quantity": "the barrier for one neutral atom to pass through, from where it lands on the upper face (0 where it falls into the opening; a low one can hide a deep trap, as it leaves out the energy to get away), in eV", "methods_and_checks": ["Plane-wave PAW DFT in our DFT code, on a neutral, free-standing sheet. r²SCAN+rVV10 (in TaS₂ and NbS₂, rev-vdW-DF2) relaxed the minima and paths, which the learned potential PET-MAD-S 1.6 proposed, and the other functionals are single points at its structures. The barriers are unchecked, as we found no measured one for a metal's passage through a known opening. Against related measurements, mostly on supported sheets or bulk crystals, r²SCAN+rVV10 missed two of our marks. Taking a top under the free atom's energy plus 0.3 eV as passable, it gave 4 of 5 reported outcomes (3 of them inferred with DFT's help), but not the only one that was blocked, Au at bilayer silica. For K on graphene it gave a binding 46% (0.46 eV) stronger, and a height just over 7% lower, than those on graphite, against marks of 25% and 7%. It met our marks on 6 bond lengths in graphene's holes (1.2% off on average; 4 are EXAFS fits of N-doped carbon powders) and on adatoms' sites and magnetism (5 of 6 right, but not Co's site). The search can miss a lower path or minimum. A second one, with other random starts and twice the effort, moved 5 of 58 random cases' barriers by over 0.1 eV: one down by 0.4 eV (53%), and four up by 8 to 14%. Another learned potential led DFT to a barrier over 0.1 eV lower in 2 of 27 (by 4 to 5%), and to such a deeper minimum in 1 of 28 (by 7% of its binding). Cells about twice as large moved 10 barriers by 0.05 eV on average (1.5% of their mean, but 45% of the smallest), and their binding energies by up to 7%, though the cases that depend most on the k-mesh weren't among them. In 4 cases VASP, on the same structures, differed by up to 0.02 eV in the barrier (at most 8%) and up to 0.13 eV in the binding energy (29% of that one)."], "members": [{"member": "no defect", "note": "A trap lies on the path, out of which the atom has to climb about 1.4 eV in r²SCAN+rVV10, more than the barrier from above.", "r²SCAN+rVV10": 0.85, "HSE06+rVV10": 0.81, "rev-vdW-DF2": 0.78, "RPBE": 0.87}, {"member": "one Se vacancy in the upper face", "note": "On the way from below the atom meets a trap, out of which it has to climb about 0.8 eV in r²SCAN+rVV10, more than the barrier from that side.", "r²SCAN+rVV10": 0.94, "HSE06+rVV10": 0.87, "rev-vdW-DF2": 0.84, "RPBE": 0.91}], "agreement": {"margin": 0.1, "all methods": {"on_each_member's_sign": {"agree": 2, "disagree": 0}, "on_each_pair's_order": {"agree": 0, "disagree": 0, "too_close_to_tell": 1}}, "HSE06+rVV10 against r²SCAN+rVV10": {"on_each_member's_sign": {"agree": 2, "disagree": 0}, "on_each_pair's_order": {"agree": 0, "disagree": 0, "too_close_to_tell": 1}, "mean_difference": -0.055, "mean_absolute_difference_as_percent_of_the_mean_size": 6.1, "mean_absolute_difference_in_changes_between_members_as_percent_of_their_mean_size": null}, "rev-vdW-DF2 against r²SCAN+rVV10": {"on_each_member's_sign": {"agree": 2, "disagree": 0}, "on_each_pair's_order": {"agree": 0, "disagree": 0, "too_close_to_tell": 1}, "mean_difference": -0.085, "mean_absolute_difference_as_percent_of_the_mean_size": 9.5, "mean_absolute_difference_in_changes_between_members_as_percent_of_their_mean_size": null}, "RPBE against r²SCAN+rVV10": {"on_each_member's_sign": {"agree": 2, "disagree": 0}, "on_each_pair's_order": {"agree": 0, "disagree": 0, "too_close_to_tell": 1}, "mean_difference": -0.005, "mean_absolute_difference_as_percent_of_the_mean_size": 2.8, "mean_absolute_difference_in_changes_between_members_as_percent_of_their_mean_size": null}}}, {"quantity": "the atom's binding energy in the deepest minimum that was found at the opening with the sheet's atoms in their places, from the free atom (positive where it binds), in eV", "methods_and_checks": ["Plane-wave PAW DFT in our DFT code, on a neutral, free-standing sheet. r²SCAN+rVV10 (in TaS₂ and NbS₂, rev-vdW-DF2) relaxed the minima and paths, which the learned potential PET-MAD-S 1.6 proposed, and the other functionals are single points at its structures. The barriers are unchecked, as we found no measured one for a metal's passage through a known opening. Against related measurements, mostly on supported sheets or bulk crystals, r²SCAN+rVV10 missed two of our marks. Taking a top under the free atom's energy plus 0.3 eV as passable, it gave 4 of 5 reported outcomes (3 of them inferred with DFT's help), but not the only one that was blocked, Au at bilayer silica. For K on graphene it gave a binding 46% (0.46 eV) stronger, and a height just over 7% lower, than those on graphite, against marks of 25% and 7%. It met our marks on 6 bond lengths in graphene's holes (1.2% off on average; 4 are EXAFS fits of N-doped carbon powders) and on adatoms' sites and magnetism (5 of 6 right, but not Co's site). The search can miss a lower path or minimum. A second one, with other random starts and twice the effort, moved 5 of 58 random cases' barriers by over 0.1 eV: one down by 0.4 eV (53%), and four up by 8 to 14%. Another learned potential led DFT to a barrier over 0.1 eV lower in 2 of 27 (by 4 to 5%), and to such a deeper minimum in 1 of 28 (by 7% of its binding). Cells about twice as large moved 10 barriers by 0.05 eV on average (1.5% of their mean, but 45% of the smallest), and their binding energies by up to 7%, though the cases that depend most on the k-mesh weren't among them. In 4 cases VASP, on the same structures, differed by up to 0.02 eV in the barrier (at most 8%) and up to 0.13 eV in the binding energy (29% of that one)."], "members": [{"member": "no defect", "r²SCAN+rVV10": 3.74, "HSE06+rVV10": 2.92, "rev-vdW-DF2": 3.93, "RPBE": 3.2}, {"member": "one Se vacancy in the upper face", "r²SCAN+rVV10": 4.98, "HSE06+rVV10": 4.1, "rev-vdW-DF2": 4.99, "RPBE": 4.31}], "agreement": {"margin": 0.1, "all methods": {"on_each_member's_sign": {"agree": 2, "disagree": 0}, "on_each_pair's_order": {"agree": 1, "disagree": 0}}, "HSE06+rVV10 against r²SCAN+rVV10": {"on_each_member's_sign": {"agree": 2, "disagree": 0}, "on_each_pair's_order": {"agree": 1, "disagree": 0}, "mean_difference": -0.85, "mean_absolute_difference_as_percent_of_the_mean_size": 19.5, "mean_absolute_difference_in_changes_between_members_as_percent_of_their_mean_size": 4.8}, "rev-vdW-DF2 against r²SCAN+rVV10": {"on_each_member's_sign": {"agree": 2, "disagree": 0}, "on_each_pair's_order": {"agree": 1, "disagree": 0}, "mean_difference": 0.1, "mean_absolute_difference_as_percent_of_the_mean_size": 2.3, "mean_absolute_difference_in_changes_between_members_as_percent_of_their_mean_size": 14.5}, "RPBE against r²SCAN+rVV10": {"on_each_member's_sign": {"agree": 2, "disagree": 0}, "on_each_pair's_order": {"agree": 1, "disagree": 0}, "mean_difference": -0.605, "mean_absolute_difference_as_percent_of_the_mean_size": 13.9, "mean_absolute_difference_in_changes_between_members_as_percent_of_their_mean_size": 10.5}}}]}